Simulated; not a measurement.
{"formula": "Ba4MgGa3", "space_group": "Pmm2", "property": "electric field gradients and quadrupole couplings", "method": {"name": "r²SCAN", "program": "dft", "known_error": "In our tests on 74 crystals, none a known magnet or with a U, 83 quadrupole couplings lay typically 10% from the measured ones, but small ones can be far off, and in four salts with nearly degenerate d orbitals Fe's Mössbauer splittings were mostly 1.6 to 3 times too large."}, "notes": ["The gradients are for atoms at rest. Vzz is the tensor's principal value of largest size. A coupling is the size of eQVzz/h, for the isotope's tabulated quadrupole moment Q (Stone, IAEA, INDC(NDS)-0833, 2021). A site's number counts its element's sites in the structure's order.", "The gradients are those of the magnetic state, whose order, uneven filling of the orbitals or slight distortion can give a site a gradient or an asymmetry that the structure's symmetry forbids. Where it makes a site's atoms differ, the largest is given. An NQR line leaves out the hyperfine field of that order, which would split it."], "caution": "Some of these results are doubtful; see the notes after them.", "values": {"sites": {"Ba1": {"Vzz_1e21_V_per_m2": 7.2, "asymmetry": 0.8, "isotope": "137Ba", "quadrupole_coupling_size_MHz": 41.1, "highest_NQR_line_MHz": 22.6}, "Ba2": {"Vzz_1e21_V_per_m2": 5.7, "asymmetry": 0.87, "isotope": "137Ba", "quadrupole_coupling_size_MHz": 32.5, "highest_NQR_line_MHz": 18.2}, "Ba3": {"Vzz_1e21_V_per_m2": -3.35, "asymmetry": 0.49, "isotope": "137Ba", "quadrupole_coupling_size_MHz": 19.1, "highest_NQR_line_MHz": 9.94}, "Ba4": {"Vzz_1e21_V_per_m2": -5.12, "asymmetry": 0.83, "isotope": "137Ba", "quadrupole_coupling_size_MHz": 29.2, "highest_NQR_line_MHz": 16.2}, "Mg": {"Vzz_1e21_V_per_m2": -2.49, "asymmetry": 0.17, "isotope": "25Mg", "quadrupole_coupling_size_MHz": 12.0, "highest_NQR_line_MHz": 3.57}, "Ga1": {"Vzz_1e21_V_per_m2": 5.59, "asymmetry": 0.16, "Vzz_axis": "along c", "isotope": "69Ga", "quadrupole_coupling_size_MHz": 23.1, "highest_NQR_line_MHz": 11.6}, "Ga2": {"Vzz_1e21_V_per_m2": 6.58, "asymmetry": 0.17, "Vzz_axis": "along c", "isotope": "69Ga", "quadrupole_coupling_size_MHz": 27.2, "highest_NQR_line_MHz": 13.7}, "Ga3": {"Vzz_1e21_V_per_m2": 5.35, "asymmetry": 0.13, "Vzz_axis": "along c", "isotope": "69Ga", "quadrupole_coupling_size_MHz": 22.1, "highest_NQR_line_MHz": 11.1}}}, "structure": {"cell": {"a": 4.749, "b": 5.406, "c": 11.553}, "sites": [["Ba", "1a", 0, 0, 0], ["Ba", "1b", 0, 0.5, 0.4793], ["Ba", "1c", 0.5, 0, 0.2806], ["Ba", "1d", 0.5, 0.5, 0.7818], ["Mg", "1a", 0, 0, 0.6761], ["Ga", "1b", 0, 0.5, 0.1857], ["Ga", "1c", 0.5, 0, 0.5754], ["Ga", "1d", 0.5, 0.5, 0.0858]], "relaxed_in": "r²SCAN", "starting_structure": "a calculated one from the Alexandria database"}, "ground_state": {"method": "r²SCAN", "program": "dft", "energy_above_hull_meV_per_atom": 72, "magnetic_order": "antiferromagnetic"}, "notes_on_the_results": {"notes": ["By Löwdin's projections, Ga1's p orbital along the axis of Vzz holds 0.69 electrons, and the two across it 0.78 each on average; Ga2's p orbital along the axis of Vzz holds 0.86 electrons, and the two across it 1.01 each on average; Ga3's p orbital along the axis of Vzz holds 0.70 electrons, and the two across it 0.78 each on average. These counts move charge from anions to cations, so they compare only between sites with like neighbours, and to about 0.03 electron. In our tests an imbalance of under 0.2 electron followed the gradient poorly.", "At Ba1, Ba2, Ba3, Ba4 and Mg, a coarser mesh of k-points may change the gradient by up to a quarter, or by 0.04 × 10²¹ V/m² where it is small.", "Where the asymmetry is near 1, Vzz's sign and axis say little.", "The remaining notes are on the crystal's structure and ground state.", "Each spin is spread over several atoms or lies between them. The spin density's absolute value adds up to 0.73 μB per formula unit, and the moments within atomic spheres, without their signs, to 0.05. The state that counts as parallel spins has a net moment of 1.05 μB per formula unit. DFT often gives a metal weak moments that the real one lacks, so this one's may not be real."]}, "run_times": {"this_property": ["r²SCAN single point with electric field gradients, 4 runs (16 atoms, spin-polarised): from 2.9 min (168 k-points) to 10 min (320 k-points) on 16 vCPUs (Intel Xeon), summing to 23 min.", "r²SCAN single point, 2 runs (16 atoms, 168 k-points, spin-polarised): 2.7 to 5.1 min each on 16 vCPUs (Intel Xeon).", "Together these used 8.2 vCPU-hours."]}}